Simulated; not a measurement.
{"property": "adsorption energy", "adsorbate": "H2", "adsorbate_name": "hydrogen", "adsorbate_formula": "H2", "surface": "bare bixbyite Y₂O₃(111)", "series": ["Adsorption of light diatomic gases on bare bixbyite Y₂O₃(111), changing the molecule", "Adsorption of H2 on bare oxides, changing the oxide", "Adsorption of H2 on bixbyite Y₂O₃(111), changing how the surface is ended"], "definition": "The energy of the slab with one adsorbate, less those of the relaxed clean slab and the free adsorbate, so that a negative one means binding. It has no zero-point, thermal or spin–orbit term.", "method": "Plane-wave PAW DFT, with a dipole correction and Gaussian smearing of 0.01 eV, extrapolated to none. r²SCAN+rVV10 relaxed the slabs at a cutoff of 570 eV with the Γ point. rev-vdW-DF2, RPBE-D3, HSE06-D3 and ωB97M-V are self-consistent single points on those structures, at 510 eV (570 for ωB97M-V). D3 is the dftd3 library's, with zero damping for RPBE and Becke–Johnson damping for HSE06. The free adsorbate is in a box, at Γ. The DFT code's cutoffs are the middle of a smooth edge, and its single points have its search for lower electronic states. The slab's runs have no spin, and that with the adsorbate was tested for a magnetic state.", "slab": "The slab was cut from the bulk crystal, with 3 trilayers, of which the lowest is held. Its back is bare and relaxed. Its cell has 72 O and 48 Y, and one adsorbate on one side, which is 0.52 per nm².", "search": "The learned potential PET-MAD with D3 proposed poses from 80 starts and 24 further moves. DFT took a few steps in 10 trials, and went on to relax 4. The search was for the whole molecule, and didn't look for its reactions, whose products may lie much lower. Starts were put in contact, so a barrier may lie between the gas and a structure here.", "known_errors": "Against 25 measured energies of small molecules on bare MgO, TiO₂ and ZnO, r²SCAN+rVV10 passed our check. It missed them by 0.12 eV on average (20% of their mean), always binding too strongly, and changes between like cases by 0.08 eV (23%). The other methods' errors in the energies were 9% in rev-vdW-DF2, 17% in RPBE-D3, 24% in HSE06-D3 and 19% in ωB97M-V. In 76 adsorptions of molecules on silicon and, less often, its oxide and nitride, mostly weak ones, the mean differences from our values corrected to CCSD(T) were 8% (0.05 eV) for r²SCAN+rVV10, 10% for rev-vdW-DF2, 12% for ωB97M-V, 15% for RPBE-D3 and 17% for HSE06-D3. In 70 random cases, two searches that were at least as thorough as this one differed by over 0.05 eV in five (by up to 1.2 eV, or about 50%), and in a sixth only one of them found a minimum with the molecule whole. So a lower structure is missed in a few per cent or more. In 25 cases, 1.3 to 2 times the area moved the energy by 0.02 eV on average (1%), and 0.19 at most. In 27 cases on nine crystalline faces, a slab half as thick again moved it by 0.01 eV on average (1%) and 0.08 at most, but on rutile TiO₂(110) the thickness moved it by up to 0.3 eV (12%).", "adsorption_energy_eV": {"r²SCAN+rVV10": -0.17, "rev-vdW-DF2": -0.14, "RPBE-D3": -0.15, "HSE06-D3": -0.19, "ωB97M-V": -0.18}, "agreement": "The 5 functionals agree on the sign. They span 0.05 eV, or 29% of r²SCAN+rVV10's value.", "in_r²SCAN+rVV10": {"geometry": {"about": "A bond here is a distance within 0.4 Å of the sum of two covalent radii, or 0.3 Å with H, and a partial one within about 0.7 Å.", "binding": "Its H is near enough to the surface's Y for a long or partial bond.", "bonds_to_the_surface": {"adsorbate H to surface Y (which had bonds to 5 O)": {"ang": [2.6], "bond_index_ICOBI": [0.06]}}, "height_of_its_lowest_H_over_the_outermost_O_ang": 1.36, "its_most_changed_bonds_free_and_adsorbed_ang": {"H–H": [[0.741, 0.754]]}, "largest_move_in_the_slab_but_for_H_ang": {"Y": 0.01}, "shortest_distance_to_its_periodic_images_ang": 14.27}, "parts_of_the_energy_eV": {"straining_the_slab": 0.0, "straining_the_adsorbate": 0.0, "joining_the_two_in_those_shapes": -0.17}, "rVV10's_term_within_the_whole_eV": -0.05, "bader_charges_e": {"net_on_the_adsorbate's_atoms": -0.01, "at_its_closest_bonds_before_and_after": {"adsorbate H": [0.0, 0.05], "surface Y (which had bonds to 5 O)": [2.18, 2.18]}}, "dipole_of_the_free_adsorbate_debye": 0.0, "shift_of_the_vacuum_level_on_adsorption_eV": -0.03, "vibrations": {"about": "Harmonic and unscaled. The slab is fixed. Modes against the surface are rough, and those under 100 cm⁻¹ aren't listed.", "free_per_cm": [4434], "adsorbed_per_cm": [4210, 703, 413, 297, 148], "change_of_zero_point_energy_on_adsorption_eV": 0.09}, "structure": {"about": "In Å, from the slab's nearest atom, with z along the outward normal.", "cell_ang": [[14.966, 0.0, 0.0], [-7.483, 12.961, 0.0], [0.0, 0.0, 25.0]], "adsorbate": ["H 1.63 2.26 1.42", "H 1.04 1.79 1.35"], "nearest_atoms_of_the_slab": ["O 0.00 0.00 0.00", "Y 1.85 0.77 -0.90", "O 0.33 2.17 -1.81", "O 3.38 2.30 -1.65", "O 3.80 -0.14 -0.33", "Y -1.64 1.02 -1.05", "O -2.04 3.10 -0.46", "Y -0.34 4.21 -1.26", "Y 3.84 4.45 -1.05", "O 1.65 5.23 -1.37"]}}, "orbital_levels_from_the_vacuum_eV": {"about": "A thin slab's edges differ from a thick crystal's, and may be those of either face. An empty level within 1.2 eV of the vacuum is left out.", "r²SCAN+rVV10": {"clean_slab_over_the_whole_zone": {"highest_filled": -5.7, "lowest_empty": -2.19}, "free_adsorbate": {"highest_filled": -10.78}, "with_the_adsorbate_on_the_mesh": {"highest_filled": -5.68, "lowest_empty": -2.14, "shares_of_those_on_the_adsorbate": [0.0, 0.01]}}, "HSE06": {"clean_slab_over_the_whole_zone": {"highest_filled": -6.37, "lowest_empty": -1.99}, "free_adsorbate": {"highest_filled": -11.59}, "with_the_adsorbate_on_the_mesh": {"highest_filled": -6.34, "lowest_empty": -1.94, "shares_of_those_on_the_adsorbate": [0.0, 0.02]}}}, "runs_below": "They are those on the slab with its adsorbate, and any that ran out of memory. The references' had like inputs, and are left out with their warnings. The first steps were stopped after six on purpose, which the DFT code can call a failure.", "run_times": ["search for poses with the learned potential PET-MAD-S 1.6.0 and D3 (122 atoms): 917 s on 16 vCPUs (AMD EPYC).", "r²SCAN+rVV10 first steps from several poses in the DFT code, 3 runs (122 atoms): 436 to 465 s each on 8 vCPUs (AMD EPYC, Intel Xeon).", "r²SCAN+rVV10 relaxation, 4 runs (122 atoms): 77 to 302 s each on 8 vCPUs (AMD EPYC).", "r²SCAN+rVV10 forces at displaced structures, for vibrations, in the DFT code (122 atoms): 1,324 s on 8 vCPUs (Intel Xeon).", "run in the DFT code that needed more memory, 3 runs: 123 to 1,023 s each on 8 vCPUs (AMD EPYC, Intel Xeon).", "r²SCAN+rVV10 single point, 2 runs (122 atoms): 168 to 368 s each on 16 vCPUs (AMD EPYC, Intel Xeon).", "rev-vdW-DF2 and RPBE single points (122 atoms): 69 s on 8 vCPUs (Intel Xeon).", "HSE06 single point (122 atoms): 685 s on 8 vCPUs (AMD EPYC).", "ωB97M-V single point (122 atoms): 2,733 s on 16 vCPUs (Intel Xeon)."]}